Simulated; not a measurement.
{"formula": "SrCuF4", "space_group": "Cmc2_1", "property": "orbital make-up of the electronic states", "method": {"name": "r²SCAN+U (U = 3 eV on Cu), with Löwdin's projections of the states", "program": "our DFT code", "known_error": "In our tests on eleven compounds of Cr to Ni, VASP's U, which acts on other orbitals than our DFT code's, gave the d states 1 to 9 points more of the valence edge, in one made the lowest empty state another band's, and moved the d states' centre up by up to 0.4 eV and the anion's p down by up to 0.6 in the five where those were compared, while another choice of orbitals often changes a share by 10 to 60% of itself."}, "notes": ["Our DFT code projects the states on free atoms' orbitals, made orthogonal by Löwdin's method, and our own script averages over energy, so counts and shares are approximate.", "A shell's centre is the mean energy of the middle 80% of its filled states, over all its element's atoms, and its marks are the means around their 10% and 90% points. Its count includes its share of the bonds, so a formally empty shell has one too.", "What a shell has below the lowest energy that is counted, as in the 2s bands of N, O and F, is left out, so its count can be short.", "Energies are from the valence-band top, and states are counted down to −12 eV. A shell may have gaps between its marks, so its centre is a mean and needn't be a level. Weight in a distant band can pull a mark far out, and the centre too.", "The U lowers the filled states of the shell that it acts on and raises the empty ones, so these figures depend on its size.", "The shares of the highest filled and the lowest empty state are means over any states that are degenerate with them. Those within 0.3 eV can differ, since a flatter band nearby can outweigh that state.", "The rest of the states lies in shells that aren't named, such as most elements' outer s, or in no orbital, as between the atoms. Most metals' empty p shells aren't projected on, so their neighbours' counts and shares take in part of that weight.", "The empty d shell of Sr is projected on for the shares, and not for the counts.", "The d shell of Sr is wide enough to take in part of the neighbours' states, so its weight in the filled states can be too high.", "The remaining notes are on the crystal's structure and ground state.", "In our tests on five chlorides and bromides, the gap in r²SCAN with a U was up to 1.5 eV too narrow. We have tested no fluoride, whose gap may be several eV too narrow.", "r²SCAN+U can choose the wrong magnetic order, or give one to a crystal that really has none."], "caution": "The crystal's structure or ground state is in some doubt; see the notes after the results.", "values": {"filled_shells": {"Cu 3d": {"electrons_per_atom": 9.1, "centre_eV": -2.92, "lower_mark_eV": -5.3, "upper_mark_eV": -0.8}, "F 2p": {"electrons_per_atom": 5.8, "centre_eV": -2.9, "lower_mark_eV": -4.8, "upper_mark_eV": -1.4}}, "shares_within_0.3_eV_of_the_valence_band_top_percent": {"Cu 3d": 56, "F 2p": 42, "Sr 4d": 1, "the rest": 2}, "shares_within_0.3_eV_of_the_conduction_band_bottom_percent": {"Cu 3d": 79, "F 2p": 17, "Sr 4d": 1, "the rest": 4}, "shares_of_the_highest_filled_state_percent": {"Cu 3d": 54, "F 2p": 44, "the rest": 2}, "shares_of_the_lowest_empty_state_percent": {"Cu 3d": 80, "F 2p": 16, "Sr 4d": 1, "the rest": 3}}, "structure": {"cell": {"a": 3.951, "b": 14.292, "c": 5.778}, "sites": [["Sr", "4a", 0, 0.1589, 0], ["Cu", "4a", 0, 0.4159, 0.0569], ["F", "4a", 0, 0.0807, 0.5897], ["F", "4a", 0, 0.3037, 0.2369], ["F", "4a", 0, 0.3263, 0.7628], ["F", "4a", 0, 0.4642, 0.4306]], "relaxed_in": "r²SCAN+U (U = 3 eV on Cu)", "starting_structure": "a calculated one from the Open Quantum Materials Database"}, "ground_state": {"method": "r²SCAN+U", "program": "our DFT code", "energy_above_hull_meV_per_atom": 35, "magnetic_order": "antiferromagnetic"}, "notes_on_the_results": {"notes": ["The remaining notes are on the crystal's structure and ground state.", "The crystal's relaxation moved far from the starting structure.", "The crystal lies 35 meV per atom above another structure of this formula, a measured one (COD 1534089) in space group I4/mcm.", "The electrons with a U may settle in several states, and this is the lowest that a search found in this cell."]}, "run_times": {"this_property": ["Our DFT code, r²SCAN+U single point with density of states, 2 runs (24 atoms, 80 k-points, 640-point k-mesh for the density of states, spin-polarised): 2.3 to 2.5 min each on 16 vCPUs (AMD EPYC).", "Of these, the runs added for the analysis of the shells (methods run: r²SCAN+U) used 36 vCPU-minutes.", "Of these, the runs added for the analysis of the band edges (methods run: r²SCAN+U) used 39 vCPU-minutes.", "A calculation may also rest on runs that weren't added for it."]}}